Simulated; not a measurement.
{"formula": "La2CoSnO6", "space_group": "P2_1/c", "property": "magnetic ordering temperature, exchange couplings and magnons", "method": {"name": "r²SCAN+U (U = 2.3 eV on Co) fit to collinear orders' energies, with a classical Monte Carlo", "program": "The DFT code and UppASD 6.0.2", "known_error": "On oxides and fluorides with a U it was mostly too low, and came within a quarter of the measured ordering temperature for 7 of 9 in our first test but only 1 of 11 in a second, where it gave 0.1 to 2 times the measured one, and it was far too high for a ferromagnetic iodide."}, "notes": ["The couplings are from the energies of collinear orders, with the relaxed crystal held. 17 runs were made, in cells of up to 40 atoms. The k-meshes have 16 to 36 points.", "The Curie–Weiss temperature is much rougher than an ordering temperature, and can have the wrong sign where couplings compete.", "A coupling's neighbours are the number of such pairs that an atom of its first site has, on average.", "With the same couplings, quantum spins S would have mean-field and Curie–Weiss temperatures (S + 1)/S times as large as these classical ones.", "With a U the couplings and magnons may still be too strong. Classical spins order too low, which can hide that in the temperature.", "The values leave out spin–orbit coupling.", "The remaining notes are on the crystal's structure and ground state.", "In our tests on oxides, the gap in r²SCAN with a U missed measured ones by 0.5 eV on average, and was about as often too wide as too narrow.", "r²SCAN+U can choose the wrong magnetic order, or give one to a crystal that really has none."], "caution": "Some of these results are doubtful; see the notes after them.", "structure": {"cell": {"a": 5.645, "b": 5.79, "c": 9.808, "beta": 124.94}, "sites": [["La", "4e", 0.2368, 0.0489, 0.7496], ["Co", "2a", 0, 0, 0], ["Sn", "2d", 0.5, 0, 0.5], ["O", "4e", 0.158, 0.2013, 0.4506], ["O", "4e", 0.2486, 0.7087, 0.4475], ["O", "4e", 0.3493, 0.0305, 0.2532]], "relaxed_in": "r²SCAN+U (U = 2.3 eV on Co)", "starting_structure": "a calculated one from the Alexandria database"}, "values": {"neel_temperature_K": 6.3, "mean_field_temperature_K": 12, "curie_weiss_temperature_K": -25, "model_keeps_the_order": true, "magnon_bandwidth_meV": 3.3, "fastest_magnon_speed_km_per_s": 2.0, "mean_spins_with_what_they_induce_μB": {"Co": 3.0}, "chief_couplings": [{"pair": "Co–Co", "distance_Å": 5.64, "neighbours": 2, "spins": "opposed", "J_meV": -0.71}, {"pair": "Co–Co", "distance_Å": 5.7, "neighbours": 4, "spins": "half opposed", "J_meV": -0.52}, {"pair": "Co–Co", "distance_Å": 5.7, "neighbours": 4, "spins": "half opposed", "J_meV": -0.43}, {"pair": "Co–Co", "distance_Å": 5.79, "neighbours": 2, "spins": "opposed", "J_meV": -0.76}, {"pair": "Co–Co", "distance_Å": 8.04, "neighbours": 2, "spins": "parallel", "J_meV": 0.03}, {"pair": "Co–Co", "distance_Å": 8.09, "neighbours": 2, "spins": "parallel", "J_meV": 0.07}]}, "ground_state": {"method": "r²SCAN+U", "program": "dft", "energy_above_hull_meV_per_atom": 0, "magnetic_order": "antiferromagnetic"}, "notes_on_the_results": {"notes": ["They are fitted to E = −Σ J e·e over pairs of unit vectors, so a positive J favours parallel spins. There are 6 couplings, out to 8.1 Å, which take in those of longer bonds. The fit has no separate term for one bond within that reach, at 8.09 Å, so its coupling is either missing or taken in by others. The fit misses the energies by 0.00 meV per spin, where those energies span 4.8 meV per spin.", "All of one atom's couplings add up to: Co +3.15 meV. In such a sum each counts as positive where it favours this order. In the model, parallel spins lie 4.8 meV per spin above this order, with the structure held.", "In the model this order is stable against every small turn, so no spiral, canting or other order lies lower.", "Couplings that oppose this order cancel 38% of those that favour it. The Monte Carlo's figure is sensitive to errors in that share.", "The magnons are from linear spin-wave theory without anisotropy. The lowest branch's long waves travel at up to 0.91 km/s. Another branch, with little or no gap, reaches 2.0 km/s, by the same theory in our own scripts. The second is taken as the magnons' speed."]}, "run_times": {"this_property": ["r²SCAN+U single point, 16 runs (spin-polarised): from 17 s to 27 s (both of those: 40 atoms, 16 k-points) on 16 vCPUs (AMD EPYC), summing to 5.9 min.", "r²SCAN+U single point (20 atoms, 36 k-points, spin-polarised): 18 s on 4 vCPUs (AMD EPYC).", "UppASD, classical Heisenberg Monte Carlo temperature scan with the model's ground state and spin waves (4 spins and 32 couplings per cell, supercells of some thousands of spins): 21 s on 16 vCPUs (Intel Xeon).", "Together these used 1.7 vCPU-hours."]}}